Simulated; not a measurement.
{"formula": "Li2P2S6", "space_group": "C2/m", "property": "orbital make-up of the electronic states", "method": {"name": "r²SCAN, with Löwdin's projections of the states", "program": "our DFT code", "known_error": "In our tests on 61 crystals, our DFT code and VASP agreed within 0.05 eV on a centre and 1 point on a share nine times in ten, but another choice of orbitals often changes a share by 10 to 60% of itself, and typically moves a centre by 0.1 eV, or by 0.3 for an early metal's d and 0.7 for a metal's p."}, "notes": ["Our DFT code projects the states on free atoms' orbitals, made orthogonal by Löwdin's method, and our own script averages over energy, so counts and shares are approximate.", "A shell's centre is the mean energy of the middle 80% of its filled states, over all its element's atoms, and its marks are the means around their 10% and 90% points. Its count includes its share of the bonds, so a formally empty shell has one too.", "Energies are from the valence-band top, and states are counted down to −17 eV. A shell may have gaps between its marks, so its centre is a mean and needn't be a level. Weight in a distant band can pull a mark far out, and the centre too.", "The shares of the highest filled and the lowest empty state are means over any states that are degenerate with them. Those within 0.3 eV can differ, since a flatter band nearby can outweigh that state.", "The rest of the states lies in shells that aren't named, such as most elements' outer s, or in no orbital, as between the atoms. Most metals' empty p shells aren't projected on, so their neighbours' counts and shares take in part of that weight.", "The remaining notes are on the crystal's structure and ground state.", "The gap in r²SCAN is typically 20 to 30% too narrow, by our tests."], "values": {"filled_shells": {"P 3p": {"electrons_per_atom": 2.8, "centre_eV": null, "lower_mark_eV": null, "upper_mark_eV": -3.6}, "S 3p": {"electrons_per_atom": 4.6, "centre_eV": -2.42, "lower_mark_eV": -6.3, "upper_mark_eV": -0.5}}, "shares_within_0.3_eV_of_the_valence_band_top_percent": {"S 3p": 97, "the rest": 2}, "shares_within_0.3_eV_of_the_conduction_band_bottom_percent": {"S 3p": 52, "P 3p": 19, "the rest": 28}, "shares_of_the_highest_filled_state_percent": {"S 3p": 99, "the rest": 1}, "shares_of_the_lowest_empty_state_percent": {"S 3p": 53, "P 3p": 20, "the rest": 27}}, "structure": {"cell": {"a": 11.231, "b": 7.065, "c": 6.61, "beta": 125.88}, "sites": [["Li", "4g", 0, 0.2423, 0], ["P", "4i", 0.1519, 0, 0.5769], ["S", "4h", 0, 0.2205, 0.5], ["S", "4i", 0.1943, 0, 0.3226], ["S", "4i", 0.3199, 0, 0.9344]], "relaxed_in": "r²SCAN", "starting_structure": "a measured one from the Crystallography Open Database"}, "ground_state": {"method": "r²SCAN", "program": "our DFT code", "energy_above_hull_meV_per_atom": 16, "magnetic_order": "none"}, "notes_on_the_results": {"notes": ["Part of P 3p lies far down, among the s bands, which pull its lower mark down to −13.3 eV, and can pull its centre too, which comes out at −7.50 eV, so neither is given as a value."]}, "run_times": {"this_property": ["Our DFT code, r²SCAN single point with density of states (10 atoms, 5×5×5 k-mesh, 1,100-point k-mesh for the density of states): 17 s on 16 vCPUs (AMD EPYC)."]}}